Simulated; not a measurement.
{"molecule": "VO2", "what": "How vanadium dioxide ionises, takes up an electron and breaks into ions, in the gas", "formula": "O2V", "about": "Each species is calculated as one molecule in vacuum, in its lowest form found. Molecules are chosen to fill series, and some have never been made.", "series": ["The ions of MO2, in the gas", "Ions by the loss of O from MO2, in the gas"], "method": {"program": "PySCF 2.15.1, with density fitting. Our own code converges most of its orbitals, by direct minimisation, moves the atoms, and does some of its sums in a faster order.", "structures": "Relaxed in ωB97X-D3(BJ) and def2-TZVP (def2-SVP on C and H past 12 atoms), with core potentials beyond Kr, and with diffuse s and p functions for an anion. Differences of its forces gave the harmonic vibrations. Hirshfeld's charges and spins rest on spherical, spin-restricted Hartree–Fock atoms in their ground configurations, with fractional fillings.", "search": "A neutral's shapes, conformers and spins were searched with the learned potential OrbMol-v2, and then with DFT. Each ion was relaxed in its likely spins, first in def2-SVP, from the neutral's structure, from forms that the potential proposed and, with up to 8 atoms, from stretched and bent ones. It's the lowest form that any start reached, even if its bonds changed. Other isomers weren't searched for, and may lie lower.", "energies": "Differences of single points on those structures, with all electrons and scalar relativity (X2C), in x2c-TZVPPall with diffuse s, p and d functions (on H, x2c-TZVPall with a diffuse s). Each electronic state is the lowest found in ωB97X-D3(BJ), and the other methods start from it. Open shells are unrestricted, and so is a singlet where that was found to lower it. The main method is ωB97M-V, whose VV10 term is added after convergence, and B2GP-PLYP is a double hybrid. Each species has the spin that is lowest in ωB97M-V, unless all three other functionals put another lower. PBE0, and r²SCAN more so, tend to spread a hole or an extra electron too widely, which makes such ions too stable. An anion counts only if it holds its electron, in ωB97M-V and at its own structure, since the energy of one that doesn't depends on the basis.", "CCSD(T)": "On BHandHLYP's determinant of the same state, in x2c-QZVPPall with diffuse s to f functions (on H, x2c-TZVPPall with diffuse s and p). The empty orbitals are cut to the natural ones with fillings over about 10⁻⁴, and MP2 adds the rest. The valence is correlated, with the outer core of groups 1 to 12 and the filled d shell of groups 13 and 14. It isn't extrapolated to a complete basis.", "shared_terms": "Every method's value includes the same spin–orbit shift, from two-component X2C with Boettger's screening, in a split-valence basis, with 30% exact and 70% non-collinear Slater exchange, whose spin part is scaled where a transition metal's spin would otherwise change. In tests that scaling itself lowered a state by up to 0.14 eV (2% of an ionisation energy), and which states had it isn't recorded. The shift can also miss much of a degenerate level's lowering, which matters most in small radicals of heavy metals. Adiabatic values and thresholds are for 0 K, with the same unscaled zero-point energies. Vertical ones have none. An affinity is positive where the anion lies below the neutral."}, "checks_against_measurements": ["On 24 measured vertical ionisation energies of transition metals' compounds (d⁰ and d¹⁰ halides and oxides, metallocenes and two carbonyls), ωB97M-V is off by a mean of 0.22 eV (2.3%), which passes the limit of 5% that was set beforehand, as do its trends. It had no case like this one, so this counts as unchecked.", "On 23 measured adiabatic ionisation energies of transition metals' compounds (small oxides, carbonyls, Cp compounds and three monofluorides), ωB97M-V is off by a mean of 0.22 eV (2.9%), which passes the limit of 5% that was set beforehand, as do its trends. Its mean signed error is -1.8%, and its largest is 0.68 eV. Its differences between related molecules are 16% off, and 37 of the 38 that are clearly not zero have the right sign. The other methods' mean errors are PBE0-D3(BJ) 2.4% on 23, r²SCAN-D4 2.7% on 23, B2GP-PLYP-D3(BJ) 7.1% on 23, CCSD(T) 1.7% on 14.", "On 36 measured adiabatic electron affinities of transition metals' compounds (mostly oxides and carbonyls, with only two halides), ωB97M-V is off by a mean of 0.20 eV (9.8%), which passes the limit of 12% that was set beforehand, as do its trends. Its mean signed error is -5.6%, and its largest is 0.82 eV. Its differences between related molecules are 32% off, and 71 of the 72 that are clearly not zero have the right sign. The other methods' mean errors are PBE0-D3(BJ) 9.5% on 36, r²SCAN-D4 10.7% on 36, B2GP-PLYP-D3(BJ) 18.5% on 36, CCSD(T) 4.9% on 30.", "On 14 measured vertical detachment energies (two thirds of them of metal halides' closed-shell anions), ωB97M-V is off by a mean of 0.13 eV (2.7%), but that is too few to judge. It gave no value for 1 more. Its mean signed error is -2.0%, and its largest is 0.22 eV. Its differences between related molecules are 17% off, and 5 of the 5 that are clearly not zero have the right sign. The other methods' mean errors are PBE0-D3(BJ) 11.1% on 14, r²SCAN-D4 15.0% on 14, B2GP-PLYP-D3(BJ) 5.4% on 14, CCSD(T) 1.2% on 14.", "On 16 measured thresholds of dissociative ionisation (of halomethanes, three hydrides and three carbonyls), ωB97M-V is off by a mean of 0.25 eV (2.1%), which passes the limit of 3% that was set beforehand, as do its trends. It had no case like this one, so this counts as unchecked.", "Vertical affinities and the other thresholds have no check of their own."], "check_of_the_search": "120 of these molecules, of up to 25 atoms, were drawn at random and calculated again from other starts, with twice the search. Of 63 main-group ones, 59 kept their ionisation energies and adiabatic affinity within 0.05 eV (about 0.5% of an ionisation energy), and in 1 a value changed by over 0.2 eV or only one search found the ion. Of 57 with a transition metal, 54 kept their ionisation energies and adiabatic affinity within 0.05 eV (about 0.5% of an ionisation energy), and in none a value changed by over 0.2 eV or only one search found the ion.", "check_in_a_second_code": "Psi4 1.11 repeated ωB97M-V's single points for 56 small molecules drawn at random, from its own first guess and with no search for the electronic state. Of 99 adiabatic ionisation energies and affinities, 88 agree within 0.02 eV (about 0.2% of an ionisation energy, or 1% of an affinity), and 9 differ by over 0.1 eV. In 8 of those Psi4's total energies are the higher, as they would be if it stopped in a higher state. The median difference is 0.3 meV. ", "doubts": ["Some of these results are doubtful; see the notes after them."], "ionisation": {"vertical_ionisation_energy": {"eV": {"ωB97M-V": 9.25, "PBE0-D3(BJ)": 9.23, "r²SCAN-D4": 8.9, "B2GP-PLYP-D3(BJ)": 7.85, "CCSD(T)": 8.45}, "agreement": "They agree on its sign, and span 1.40 eV (15% of ωB97M-V's).", "of_which_eV": {"spin–orbit": 0.0}}, "adiabatic_ionisation_energy": {"eV": {"ωB97M-V": 8.77, "PBE0-D3(BJ)": 8.77, "r²SCAN-D4": 8.55, "B2GP-PLYP-D3(BJ)": 7.78, "CCSD(T)": 8.29}, "agreement": "They agree on its sign, and span 0.99 eV (11% of ωB97M-V's).", "of_which_eV": {"zero-point": 0.03, "spin–orbit": 0.0}}, "the_ion's_relaxation_from_the_neutral's_structure_in_ωB97M-V_eV": -0.51, "the_orbital_that_is_emptied_in_ωB97M-V": {"percent_on": {"V 3d": 73, "O 2p": 19, "V 4s": 6}, "rms_radius_Å": 1.2, "without_that_electron_it_is_a": "singlet"}}, "attachment": {"vertical_electron_affinity": {"eV": {"ωB97M-V": 1.85, "PBE0-D3(BJ)": 1.91, "r²SCAN-D4": 1.9, "B2GP-PLYP-D3(BJ)": 1.65, "CCSD(T)": 1.79}, "agreement": "They agree on its sign, and span 0.26 eV (14% of ωB97M-V's).", "of_which_eV": {"spin–orbit": 0.0}}, "adiabatic_electron_affinity": {"eV": {"ωB97M-V": 1.93, "PBE0-D3(BJ)": 1.99, "r²SCAN-D4": 1.99, "B2GP-PLYP-D3(BJ)": 1.76, "CCSD(T)": 1.92}, "agreement": "They agree on its sign, and span 0.23 eV (12% of ωB97M-V's).", "of_which_eV": {"zero-point": 0.01, "spin–orbit": 0.0}}, "anion's_vertical_detachment_energy": {"eV": {"ωB97M-V": 2.0, "PBE0-D3(BJ)": 2.06, "r²SCAN-D4": 2.04, "B2GP-PLYP-D3(BJ)": 1.78, "CCSD(T)": 1.99}, "agreement": "They agree on its sign, and span 0.28 eV (14% of ωB97M-V's).", "of_which_eV": {"spin–orbit": 0.0}}, "the_ion's_relaxation_from_the_neutral's_structure_in_ωB97M-V_eV": -0.07, "the_extra_electron's_orbital_in_the_relaxed_anion_in_ωB97M-V": {"percent_on": {"V 3d": 79, "O 2p": 13, "beyond the free atoms' filled and partly filled shells": 8}, "rms_radius_Å": 1.2, "without_that_electron_it_is_a": "doublet"}}, "breaking": {"a_threshold_is": "The least energy that an electron has to bring, for two parts at rest in their lowest forms. An ion can appear later than that, since no barrier or rate of breaking is calculated, and attachment happens only at the molecule's resonances, which aren't calculated either. A negative threshold means that the step gives out energy. To break a bond into neutrals or an ion pair, an electron usually has to excite the molecule first, which can take several eV more than the energy given. Only the breaks that are listed were calculated, and another, such as one within a ligand or the loss of H2 or HX, may need less.", "breaks": [{"parts": [{"species": "VO", "name": "vanadium monoxide", "spins": {"VO": "quartet", "VO⁺": "triplet", "VO⁻": "triplet"}, "in_ωB97M-V_eV": {"adiabatic ionisation energy": 7.2, "adiabatic electron affinity": 1.14}}, {"species": "O", "name": "oxygen atom", "spins": {"O": "triplet", "O⁺": "quartet", "O⁻": "doublet"}, "in_ωB97M-V_eV": {"adiabatic ionisation energy": 13.79, "adiabatic electron affinity": 1.47}}], "thresholds": [{"bond dissociation energy at 0 K": "VO2 → VO + O", "eV": {"ωB97M-V": 5.35, "PBE0-D3(BJ)": 5.17, "r²SCAN-D4": 5.8, "B2GP-PLYP-D3(BJ)": 5.75, "CCSD(T)": 5.73}, "agreement": "They agree on its sign, and span 0.63 eV (12% of ωB97M-V's).", "of_which_eV": {"zero-point": -0.08, "spin–orbit": 0.0}}, {"dissociative ionisation": "e⁻ + VO2 → VO⁺ + O + 2 e⁻", "eV": {"ωB97M-V": 12.56, "PBE0-D3(BJ)": 12.63, "r²SCAN-D4": 13.41, "B2GP-PLYP-D3(BJ)": 12.97, "CCSD(T)": 13.01}, "agreement": "They agree on its sign, and span 0.85 eV (7% of ωB97M-V's).", "of_which_eV": {"zero-point": -0.07, "spin–orbit": 0.0}, "dissociation_energy_of_VO2⁺_into_these_in_ωB97M-V_eV": 3.79}, {"dissociative ionisation": "e⁻ + VO2 → VO + O⁺ + 2 e⁻", "eV": {"ωB97M-V": 19.14, "PBE0-D3(BJ)": 19.0, "r²SCAN-D4": 19.49, "B2GP-PLYP-D3(BJ)": 19.4, "CCSD(T)": 19.23}, "agreement": "They agree on its sign, and span 0.49 eV (3% of ωB97M-V's).", "of_which_eV": {"zero-point": -0.08, "spin–orbit": 0.0}, "dissociation_energy_of_VO2⁺_into_these_in_ωB97M-V_eV": 10.37}, {"dissociative attachment": "e⁻ + VO2 → VO⁻ + O", "eV": {"ωB97M-V": 4.21, "PBE0-D3(BJ)": 4.24, "r²SCAN-D4": 4.95, "B2GP-PLYP-D3(BJ)": 4.79, "CCSD(T)": 4.53}, "agreement": "They agree on its sign, and span 0.74 eV (18% of ωB97M-V's).", "of_which_eV": {"zero-point": -0.09, "spin–orbit": 0.0}, "dissociation_energy_of_VO2⁻_into_these_in_ωB97M-V_eV": 6.15}, {"dissociative attachment": "e⁻ + VO2 → VO + O⁻", "eV": {"ωB97M-V": 3.88, "PBE0-D3(BJ)": 3.8, "r²SCAN-D4": 4.32, "B2GP-PLYP-D3(BJ)": 4.38, "CCSD(T)": 4.34}, "agreement": "They agree on its sign, and span 0.58 eV (15% of ωB97M-V's).", "of_which_eV": {"zero-point": -0.08, "spin–orbit": 0.0}, "dissociation_energy_of_VO2⁻_into_these_in_ωB97M-V_eV": 5.82}, {"ion pair": "e⁻ + VO2 → VO⁺ + O⁻ + e⁻", "eV": {"ωB97M-V": 11.09, "PBE0-D3(BJ)": 11.26, "r²SCAN-D4": 11.92, "B2GP-PLYP-D3(BJ)": 11.6, "CCSD(T)": 11.61}, "agreement": "They agree on its sign, and span 0.83 eV (7% of ωB97M-V's).", "of_which_eV": {"zero-point": -0.07, "spin–orbit": 0.0}}]}], "notes": ["In ωB97M-V the lowest dissociative ionisation here is e⁻ + VO2 → VO⁺ + O + 2 e⁻, at 12.56 eV. It's the lowest in the other methods too.", "In ωB97M-V the lowest dissociative attachment here is e⁻ + VO2 → VO + O⁻, at 3.88 eV. It's the lowest in the other methods too."]}, "structures": [{"species": "VO2", "spin": "doublet", "⟨S²⟩_in_ωB97M-V": 0.76, "starts_relaxed": {"by the learned potential": 8, "by DFT": 5}, "in_ωB97X-D3(BJ)": {"parts": [{"part": "V", "count": 1, "Hirshfeld_charge_e": 0.81, "Hirshfeld_spin": 1.02}, {"part": "O", "count": 2, "distances_Å": {"V–O": 1.6}, "Hirshfeld_charge_e": -0.41, "Hirshfeld_spin": -0.01}], "angles_degrees": {"O–V–O": [120]}, "zero_point_energy_eV": 0.149, "harmonic_wavenumbers_cm⁻¹": "285 1036 1075", "atoms_Å": "V 0.000 0.000 0.000; O -1.440 -0.468 0.517; O 0.847 -0.949 -0.970"}}, {"species": "VO2⁺", "spin": "singlet", "spins_relaxed": ["singlet", "triplet"], "starts_relaxed": {"by the learned potential": 22, "by DFT": 8}, "in_ωB97X-D3(BJ)": {"parts": [{"part": "V", "count": 1, "Hirshfeld_charge_e": 1.28}, {"part": "O", "count": 2, "distances_Å": {"V–O": 1.531}, "Hirshfeld_charge_e": -0.14}], "angles_degrees": {"O–V–O": [106]}, "zero_point_energy_eV": 0.176, "harmonic_wavenumbers_cm⁻¹": "467 1161 1211", "atoms_Å": "V 0.000 0.000 0.000; O -1.376 -0.560 0.372; O 0.628 -1.021 -0.952"}}, {"species": "VO2⁻", "spin": "triplet", "⟨S²⟩_in_ωB97M-V": 2.02, "spins_relaxed": ["singlet", "triplet"], "electronic_energies_of_other_low_spins_over_this_one_eV": {"singlet": {"ωB97M-V": 0.24, "PBE0-D3(BJ)": 0.31, "r²SCAN-D4": 0.35, "B2GP-PLYP-D3(BJ)": 0.18, "note": "This is a mixture of spins (⟨S²⟩ is 0.95 in ωB97M-V), so the pure singlet's gap may differ much. It's probably about twice as large."}}, "starts_relaxed": {"by the learned potential": 36, "by DFT": 14}, "in_ωB97X-D3(BJ)": {"parts": [{"part": "V", "count": 1, "Hirshfeld_charge_e": 0.07, "Hirshfeld_spin": 2.06}, {"part": "O", "count": 2, "distances_Å": {"V–O": 1.639}, "Hirshfeld_charge_e": -0.54, "Hirshfeld_spin": -0.03}], "angles_degrees": {"O–V–O": [123]}, "zero_point_energy_eV": 0.137, "harmonic_wavenumbers_cm⁻¹": "291 957 961", "atoms_Å": "V 0.000 0.000 0.000; O -1.492 -0.418 0.532; O 0.890 -0.962 -0.983"}}], "notes_on_the_results": {"doubts": ["ωB97M-V is 0.81 eV from CCSD(T) for the vertical ionisation energy (and over 0.35 eV for the adiabatic ionisation energy and 4 thresholds), so the main value is unsure.", "CCSD(T) is unsure, since its triples move it by 1.01 eV for e⁻ + VO2 → VO + O⁺ + 2 e⁻ (and over 0.6 eV for the vertical ionisation energy and 5 more thresholds).", "The double hybrid lies 1.05 eV outside the other functionals' range for the vertical ionisation energy (and over 0.6 eV for the adiabatic ionisation energy). Either side may be wrong, as where one determinant describes a species badly.", "In the reference determinant of CCSD(T), VO⁻ is a mixture of spins (⟨S²⟩ is 2.18, against 2.00 for a pure triplet), which makes CCSD(T) and B2GP-PLYP-D3(BJ) less sure.", "The lowest state of VO2⁻ at the neutral's structure differs from the neutral's by more than one electron's orbital, so a spectrum's first strong band may be another's.", "The lowest state of VO2 at the anion's structure differs from the anion's by more than one electron's orbital, so a spectrum's first strong band may be another's."]}, "run_times": ["search over shapes, conformers and spins, with the learned potential OrbMol-v2, 2 runs (2 to 3 atoms): 11 s each on 4 vCPUs (AMD EPYC).", "ωB97X-D3(BJ) relaxations of a neutral species, with its vibrations, and its single points in four functionals and with spin–orbit coupling, and its ions at that structure, its Hartree–Fock orbitals and its dipole in small fields, in PySCF, 3 runs (1 to 3 atoms): 36 to 364 s each on 4 vCPUs (AMD EPYC).", "CCSD(T) in a quadruple-zeta basis, in PySCF, 3 runs (3 atoms): 31 to 331 s each on 8 vCPUs (AMD EPYC).", "search over the ions' shapes, conformers and spins, with the learned potential OrbMol-v2 (3 atoms): 20 s on 4 vCPUs (AMD EPYC).", "ωB97X-D3(BJ) relaxations of a cation, with its vibrations, and its single points in four functionals and with spin–orbit coupling, in PySCF, 3 runs (1 to 3 atoms): 7 to 153 s each on 4 vCPUs (AMD EPYC).", "ωB97X-D3(BJ) relaxations of an anion, with its vibrations, and its single points in four functionals and with spin–orbit coupling, in PySCF, 3 runs (1 to 3 atoms): 10 to 301 s each on 4 vCPUs (AMD EPYC).", "CCSD(T) in a quadruple-zeta basis, in PySCF, 6 runs (1 to 2 atoms): 5 to 96 s each on 4 vCPUs (AMD EPYC, Intel Xeon)."]}